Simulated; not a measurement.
{"formula": "Sc12Co6Sb", "space_group": "Im-3", "property": "Mössbauer parameters", "of": {"nucleus": "121Sb"}, "method": {"name": "r²SCAN", "program": "dft", "known_error": "In our tests its isomer shifts missed 16 measured ones by 0.5 mm/s on average, and its quadrupole couplings missed 83 measured ones of various elements, three of them Sb's, by 10% in the median."}, "notes": ["The parameters are for atoms at rest. Velocities are for the γ ray of 37.13 keV.", "The hyperfine field rests on the calculated magnetic order, leaves out its orbital and dipolar parts, and isn't given as a value. At Sb in Pd₂MnSb it was 15% too large (Phys. Rev. C 13, OSTI 7362589).", "The isomer shift is against InSb, from the density at the nucleus by a straight line that is fitted to the measured shifts of 16 sites. In our tests that line put InSb itself at +0.47 mm/s, and not at zero. How well it ranks similar crystals hasn't been tested.", "The values leave out spin–orbit coupling.", "The remaining notes are on the crystal's structure and ground state.", "r²SCAN puts the magnetic metals Cr, Fe and Co too low in energy beside many of their compounds, so one that has been made can seem unstable, most of all where that element is among its competing phases."], "caution": "The crystal's structure or ground state is in some doubt; see the notes after the results.", "values": {"sites": {"Sb": {"isomer_shift_mm_per_s": 1.91, "quadrupole_coupling_mm_per_s": 0, "contact_hyperfine_field_T": null}}}, "structure": {"cell": {"a": 8.984}, "sites": [["Sc", "24g", 0, 0.1996, 0.2981], ["Co", "12e", 0.1189, 0, 0.5], ["Sb", "2a", 0, 0, 0]], "relaxed_in": "r²SCAN", "starting_structure": "a calculated one from the Alexandria database"}, "ground_state": {"method": "r²SCAN", "program": "dft", "energy_above_hull_meV_per_atom": 42, "magnetic_order": "ferrimagnetic", "kind_of_order_is_decided_in_this_method": false}, "notes_on_the_results": {"notes": ["At Sb the calculation gives a contact hyperfine field of −0.5 T, counted as positive along the crystal's net spin moment.", "By Löwdin's projections, Sb's valence shell holds 1.60 s and 4.19 p electrons. These counts move charge from anions to cations, so they compare only between sites with like neighbours, and to about 0.03 electron. In a few test crystals an s electron was worth about −19 mm/s of shift, and a p electron +1.", "The remaining notes are on the crystal's structure and ground state.", "The magnetic order is undecided, since the lowest states are too close to rank with confidence. DFT often gives a metal weak moments that the real one lacks, so this one's may not be real."]}, "run_times": {"this_property": ["r²SCAN single point with electric field gradients, 2 runs (19 atoms, spin-polarised): 52 s (256 k-points) and 77 s (8×8×8 k-mesh) on 16 vCPUs (AMD EPYC).", "r²SCAN single point (19 atoms, 256 k-points, spin-polarised): 44 s on 16 vCPUs (AMD EPYC).", "Together these used 46 vCPU-minutes."]}}